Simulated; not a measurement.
{"formula": "Rb2O2H2SeCl4", "space_group": "Cmc2_1", "property": "Raman spectrum", "method": {"name": "harmonic modes at Γ, from force constants, Born charges and Raman tensors by perturbation theory in r²SCAN, with Placzek's formula for a powder's areas at 532 nm and 300 K, off resonance", "program": "The DFT code, with our own scripts for the modes, their symmetries and their areas", "known_error": "In our tests on 40 insulators, half of 110 measured Raman lines were met within 1.4%, and nine in ten within 7%; the line of largest area was the one that is measured strongest in 8 of 10 crystals (whose spectra we took from memory), and no efficiency was set against a measured one."}, "notes": ["Strongest means of largest area. Widths aren't calculated, and a narrow line may stand taller.", "Only a few kinds of bond are examined in naming a mode's motion, so it may also stretch others.", "Polar modes are given at their transverse frequencies, with only the Raman area that is scattered within about 15 cm⁻¹ of those. Their longitudinal and oblique waves scatter at other frequencies, and are left out of the lines, the total and the shares.", "The remaining notes are on the crystal's structure and ground state.", "The gap in r²SCAN is typically 20 to 30% too narrow, by our tests."], "caution": "Some of these results are doubtful; see the notes after them.", "values": {"lines_allowed_by_symmetry": 63, "strongest_line_cm-1": 245, "strongest_line_percent_of_area": 26, "strongest_line_efficiency_1e-9_per_cm_per_sr": 420, "total_efficiency_1e-9_per_cm_per_sr": 1600, "lines": [{"frequency_cm-1": 36, "symmetry": "A2", "area_percent_of_strongest": null, "kinetic_energy_and_motion": "Rb 74%, Cl 21%"}, {"frequency_cm-1": 47, "symmetry": "A1", "area_percent_of_strongest": null, "kinetic_energy_and_motion": "Cl 52%, Se 19%"}, {"frequency_cm-1": 48, "symmetry": "A2", "area_percent_of_strongest": null, "kinetic_energy_and_motion": "Cl 60%, Se 28%"}, {"frequency_cm-1": 51, "symmetry": "A2", "area_percent_of_strongest": "<1", "kinetic_energy_and_motion": "Rb 76%, Cl 18%"}, {"frequency_cm-1": 53, "symmetry": "B1", "area_percent_of_strongest": 1, "kinetic_energy_and_motion": "Rb 69%"}, {"frequency_cm-1": 55, "symmetry": "B2", "area_percent_of_strongest": 1, "kinetic_energy_and_motion": "Rb 90%"}, {"frequency_cm-1": 56, "symmetry": "B1", "area_percent_of_strongest": 1, "kinetic_energy_and_motion": "Cl 57%, Rb 42%"}, {"frequency_cm-1": 56, "symmetry": "A1", "area_percent_of_strongest": 1, "kinetic_energy_and_motion": "Rb 76%"}, {"frequency_cm-1": 61, "symmetry": "A2", "area_percent_of_strongest": "<1", "kinetic_energy_and_motion": "Rb 68%, Cl 31%"}, {"frequency_cm-1": 63, "symmetry": "A1", "area_percent_of_strongest": "<1", "kinetic_energy_and_motion": "Rb 90%"}, {"frequency_cm-1": 66, "symmetry": "A2", "area_percent_of_strongest": "<1", "kinetic_energy_and_motion": "Cl 70%, Rb 30%"}, {"frequency_cm-1": 68, "symmetry": "B1", "area_percent_of_strongest": 8, "kinetic_energy_and_motion": "Rb 68%, Cl 25%"}, {"frequency_cm-1": 70, "symmetry": "B2", "area_percent_of_strongest": 30, "kinetic_energy_and_motion": "Cl 73%, Rb 17%"}, {"frequency_cm-1": 74, "symmetry": "B2", "area_percent_of_strongest": 7, "kinetic_energy_and_motion": "Rb 47%, Cl 31%"}, {"frequency_cm-1": 74, "symmetry": "B1", "area_percent_of_strongest": 13, "kinetic_energy_and_motion": "Rb 53%, Cl 45%"}, {"frequency_cm-1": 78, "symmetry": "A1", "area_percent_of_strongest": 2, "kinetic_energy_and_motion": "Rb 54%, Cl 25%"}, {"frequency_cm-1": 83, "symmetry": "B2", "area_percent_of_strongest": 4, "kinetic_energy_and_motion": "Cl 38%, Se 36%, Rb 19%"}, {"frequency_cm-1": 87, "symmetry": "B1", "area_percent_of_strongest": 12, "kinetic_energy_and_motion": "Cl 79%"}, {"frequency_cm-1": 89, "symmetry": "A1", "area_percent_of_strongest": 4, "kinetic_energy_and_motion": "Cl 79%"}, {"frequency_cm-1": 90, "symmetry": "A2", "area_percent_of_strongest": 6, "kinetic_energy_and_motion": "Cl 47%, Rb 37%"}, {"frequency_cm-1": 92, "symmetry": "B2", "area_percent_of_strongest": 2, "kinetic_energy_and_motion": "Rb 68%, Cl 20%"}, {"frequency_cm-1": 102, "symmetry": "A1", "area_percent_of_strongest": "<1", "kinetic_energy_and_motion": "Cl 90%"}, {"frequency_cm-1": 110, "symmetry": "A1", "area_percent_of_strongest": "<1", "kinetic_energy_and_motion": "O 56%, H 26%; shifts H₂O groups"}, {"frequency_cm-1": 115, "symmetry": "B2", "area_percent_of_strongest": "<1", "kinetic_energy_and_motion": "Cl 97%"}, {"frequency_cm-1": 118, "symmetry": "B1", "area_percent_of_strongest": 1, "kinetic_energy_and_motion": "Cl 57%, O 39%"}, {"frequency_cm-1": 121, "symmetry": "A2", "area_percent_of_strongest": 6, "kinetic_energy_and_motion": "Cl 83%"}, {"frequency_cm-1": 125, "symmetry": "A2", "area_percent_of_strongest": 9, "kinetic_energy_and_motion": "O 63%, Cl 20%; shifts H₂O groups"}, {"frequency_cm-1": 126, "symmetry": "A1", "area_percent_of_strongest": "<1", "kinetic_energy_and_motion": "Cl 59%, O 24%"}, {"frequency_cm-1": 127, "symmetry": "B2", "area_percent_of_strongest": "<1", "kinetic_energy_and_motion": "O 81%; shifts H₂O groups"}, {"frequency_cm-1": 129, "symmetry": "B1", "area_percent_of_strongest": 3, "kinetic_energy_and_motion": "O 49%, Cl 35%"}, {"frequency_cm-1": 134, "symmetry": "B2", "area_percent_of_strongest": "<1", "kinetic_energy_and_motion": "Cl 59%, O 31%"}, {"frequency_cm-1": 140, "symmetry": "A1", "area_percent_of_strongest": "<1", "kinetic_energy_and_motion": "O 43%, Cl 38%"}, {"frequency_cm-1": 141, "symmetry": "B2", "area_percent_of_strongest": "<1", "kinetic_energy_and_motion": "O 48%, Cl 36%"}, {"frequency_cm-1": 147, "symmetry": "A1", "area_percent_of_strongest": 4, "kinetic_energy_and_motion": "Cl 49%, Se 39%"}, {"frequency_cm-1": 154, "symmetry": "B1", "area_percent_of_strongest": "<1", "kinetic_energy_and_motion": "Cl 96%"}, {"frequency_cm-1": 159, "symmetry": "A2", "area_percent_of_strongest": 67, "kinetic_energy_and_motion": "Cl 97%"}, {"frequency_cm-1": 161, "symmetry": "B2", "area_percent_of_strongest": "<1", "kinetic_energy_and_motion": "Cl 53%, Se 35%"}, {"frequency_cm-1": 164, "symmetry": "A1", "area_percent_of_strongest": 3, "kinetic_energy_and_motion": "Cl 34%, Se 31%, O 27%; stretches Se–Cl"}, {"frequency_cm-1": 173, "symmetry": "A2", "area_percent_of_strongest": "<1", "kinetic_energy_and_motion": "Se 45%, Cl 36%; stretches Se–Cl"}, {"frequency_cm-1": 181, "symmetry": "B1", "area_percent_of_strongest": "<1", "kinetic_energy_and_motion": "Cl 44%, Se 36%; stretches Se–Cl"}, {"frequency_cm-1": 186, "symmetry": "B2", "area_percent_of_strongest": 2, "kinetic_energy_and_motion": "Cl 92%; stretches Se–Cl"}, {"frequency_cm-1": 194, "symmetry": "A1", "area_percent_of_strongest": 24, "kinetic_energy_and_motion": "Cl 95%; stretches Se–Cl"}, {"frequency_cm-1": 203, "symmetry": "B2", "area_percent_of_strongest": "<1", "kinetic_energy_and_motion": "Cl 60%, Se 22%; stretches Se–Cl"}, {"frequency_cm-1": 241, "symmetry": "B2", "area_percent_of_strongest": 3, "kinetic_energy_and_motion": "Cl 91%; stretches Se–Cl"}, {"frequency_cm-1": 245, "symmetry": "A1", "area_percent_of_strongest": 100, "kinetic_energy_and_motion": "Cl 96%; stretches Se–Cl"}, {"frequency_cm-1": 266, "symmetry": "A1", "area_percent_of_strongest": "<1", "kinetic_energy_and_motion": "O 53%, H 28%, Cl 17%"}, {"frequency_cm-1": 284, "symmetry": "A2", "area_percent_of_strongest": "<1", "kinetic_energy_and_motion": "O 73%; turns SeO groups"}, {"frequency_cm-1": 288, "symmetry": "B1", "area_percent_of_strongest": 2, "kinetic_energy_and_motion": "O 70%; turns SeO groups"}, {"frequency_cm-1": 295, "symmetry": "B2", "area_percent_of_strongest": 2, "kinetic_energy_and_motion": "O 62%, Se 25%; turns SeO groups"}, {"frequency_cm-1": 300, "symmetry": "B2", "area_percent_of_strongest": 3, "kinetic_energy_and_motion": "H 83%; turns H₂O groups"}, {"frequency_cm-1": 305, "symmetry": "A1", "area_percent_of_strongest": 1, "kinetic_energy_and_motion": "O 36%, H 33%, Se 23%"}, {"frequency_cm-1": 328, "symmetry": "B1", "area_percent_of_strongest": 1, "kinetic_energy_and_motion": "H 86%; turns H₂O groups"}, {"frequency_cm-1": 351, "symmetry": "A2", "area_percent_of_strongest": "<1", "kinetic_energy_and_motion": "H 79%; turns H₂O groups"}, {"frequency_cm-1": 431, "symmetry": "A2", "area_percent_of_strongest": 4, "kinetic_energy_and_motion": "H 93%; turns H₂O groups"}, {"frequency_cm-1": 447, "symmetry": "B1", "area_percent_of_strongest": "<1", "kinetic_energy_and_motion": "H 87%; turns H₂O groups"}, {"frequency_cm-1": 926, "symmetry": "A1", "area_percent_of_strongest": 24, "kinetic_energy_and_motion": "O 83%, Se 17%; stretches Se–O"}, {"frequency_cm-1": 942, "symmetry": "B2", "area_percent_of_strongest": "<1", "kinetic_energy_and_motion": "O 83%, Se 17%; stretches Se–O"}, {"frequency_cm-1": 1618, "symmetry": "B2", "area_percent_of_strongest": "<1", "kinetic_energy_and_motion": "H 92%; bends H₂O groups"}, {"frequency_cm-1": 1628, "symmetry": "A1", "area_percent_of_strongest": "<1", "kinetic_energy_and_motion": "H 92%; bends H₂O groups"}, {"frequency_cm-1": 3688, "symmetry": "A1", "area_percent_of_strongest": 16, "kinetic_energy_and_motion": "H 96%; stretches O–H"}, {"frequency_cm-1": 3689, "symmetry": "B2", "area_percent_of_strongest": 3, "kinetic_energy_and_motion": "H 96%; stretches O–H symmetrically"}, {"frequency_cm-1": 3800, "symmetry": "A1", "area_percent_of_strongest": 2, "kinetic_energy_and_motion": "H 93%; stretches O–H antisymmetrically"}, {"frequency_cm-1": 3803, "symmetry": "B2", "area_percent_of_strongest": 2, "kinetic_energy_and_motion": "H 93%; stretches O–H antisymmetrically"}], "optical_modes_by_where_symmetry_allows_them": {"Raman": "13A2", "Raman and infrared": "19A1 + 12B1 + 19B2"}, "mean_electronic_permittivity": 3.0}, "structure": {"cell": {"a": 10.445, "b": 9.981, "c": 9.229}, "sites": [["Rb", "8b", 0.2141, 0.2411, 0], ["O", "4a", 0, 0.04, 0.9975], ["O", "4a", 0, 0.4546, 0.9498], ["H", "4a", 0, 0.0035, 0.4041], ["H", "4a", 0, 0.0331, 0.5663], ["Se", "4a", 0, 0.4876, 0.7785], ["Cl", "4a", 0, 0.2421, 0.7017], ["Cl", "4a", 0, 0.2654, 0.2897], ["Cl", "8b", 0.2376, 0.4955, 0.7492]], "relaxed_in": "r²SCAN", "starting_structure": "a measured one from the Crystallography Open Database"}, "ground_state": {"method": "r²SCAN", "program": "dft", "energy_above_hull_meV_per_atom": 0, "magnetic_order": "none"}, "notes_on_the_results": {"notes": ["Its lines under 50 cm⁻¹ aren't counted among the strongest, in the shares or in the efficiencies. They lie close to the laser's own line, and their areas go nearly as the inverse square of an unsure frequency. As calculated, and in percent of the strongest line above 50 cm⁻¹, those areas are 14 at 36, 9 at 47 and 2 at 48 cm⁻¹.", "The line at 159 cm⁻¹ is 67% as strong as the strongest, so the calculation's error could make them change places.", "In the vibration at 245 cm⁻¹, with the largest move of an atom taken as 0.1 Å, the first-order changes of length include +0.07 Å for Se–Cl (2.47 to 2.55 Å long).", "For the three strongest lines above 50 cm⁻¹, the sites with at least 15% of the kinetic energy are: Cl3 (50%), Cl1 (25%) and Cl2 (21%) in the A1 line at 245 cm⁻¹; Cl3 (58%) and Cl2 (27%) in the A2 line at 159 cm⁻¹; Cl1 (43%), Cl2 (27%) and Rb (17%) in the B2 line at 70 cm⁻¹. An element's sites are numbered in the structure's order.", "A separate calculation of its harmonic spectrum, by frozen waves, found no imaginary mode at its own wavevectors."]}, "run_times": {"this_property": ["r²SCAN DFPT Γ-point phonons, permittivity and Born charges with their ground state (22 atoms, 32 k-points, further k-points of its own for the field's response): 2.4 min on 16 vCPUs (Intel Xeon).", "r²SCAN DFPT Raman tensors and χ⁽²⁾ with their ground state (22 atoms, 18 k-points, 48-point k-mesh for the density and further k-points of its own for the field's response): 2.8 min on 16 vCPUs (Intel Xeon).", "Together these used 82 vCPU-minutes."]}}